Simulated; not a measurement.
{"formula": "Mg6HfS8", "space_group": "Fm-3m", "property": "orbital make-up of the electronic states", "method": {"name": "r²SCAN, with Löwdin's projections of the states", "program": "our DFT code", "known_error": "In our tests on 61 crystals, our DFT code and VASP agreed within 0.05 eV on a centre and 1 point on a share nine times in ten, but another choice of orbitals often changes a share by 10 to 60% of itself, and typically moves a centre by 0.1 eV, or by 0.3 for an early metal's d and 0.7 for a metal's p."}, "notes": ["Our DFT code projects the states on free atoms' orbitals, made orthogonal by Löwdin's method, and our own script averages over energy, so counts and shares are approximate.", "A shell's centre is the mean energy of the middle 80% of its filled states, over all its element's atoms, and its marks are the means around their 10% and 90% points. Its count includes its share of the bonds, so a formally empty shell has one too.", "Energies are from the valence-band top, and states are counted down to −17 eV. A shell may have gaps between its marks, so its centre is a mean and needn't be a level. Weight in a distant band can pull a mark far out, and the centre too.", "The shares of the highest filled and the lowest empty state are means over any states that are degenerate with them. Those within 0.3 eV can differ, since a flatter band nearby can outweigh that state.", "The rest of the states lies in shells that aren't named, such as most elements' outer s, or in no orbital, as between the atoms. Most metals' empty p shells aren't projected on, so their neighbours' counts and shares take in part of that weight.", "These states are calculated without spin–orbit coupling, which would split Hf 5d.", "The remaining notes are on the crystal's structure and ground state.", "The gap in r²SCAN is typically 20 to 30% too narrow, by our tests."], "values": {"filled_shells": {"Hf 5d": {"electrons_per_atom": 2.6, "centre_eV": null, "lower_mark_eV": null, "upper_mark_eV": -1.6}, "S 3p": {"electrons_per_atom": 5.3, "centre_eV": -2.15, "lower_mark_eV": -4.1, "upper_mark_eV": -0.7}}, "shares_within_0.3_eV_of_the_valence_band_top_percent": {"S 3p": 98, "the rest": 2}, "shares_within_0.3_eV_of_the_conduction_band_bottom_percent": {"Hf 5d": 71, "S 3p": 10, "the rest": 19}, "shares_of_the_highest_filled_state_percent": {"S 3p": 99, "the rest": 1}, "shares_of_the_lowest_empty_state_percent": {"Hf 5d": 73, "S 3p": 7, "the rest": 20}}, "structure": {"cell": {"a": 10.428}, "sites": [["Mg", "24d", 0, 0.25, 0.25], ["Hf", "4a", 0, 0, 0], ["S", "8c", 0.25, 0.25, 0.25], ["S", "24e", 0.2441, 0, 0]], "relaxed_in": "r²SCAN", "starting_structure": "a calculated one, made by putting other elements into a structure from the Materials Project or the Crystallography Open Database and relaxing it with the learned potential PET-OMat"}, "ground_state": {"method": "r²SCAN", "program": "our DFT code", "energy_above_hull_meV_per_atom": 10, "magnetic_order": "none"}, "notes_on_the_results": {"notes": ["Part of Hf 5d lies far down, among the s bands, which pull its lower mark down to −11.8 eV, and can pull its centre too, which comes out at −3.86 eV, so neither is given as a value."]}, "run_times": {"this_property": ["Our DFT code, r²SCAN single point with density of states (15 atoms, 4×4×4 k-mesh, 9×9×9 k-mesh for the density of states): 10 s on 16 vCPUs (AMD EPYC)."]}}